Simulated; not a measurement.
{"formula": "Ce3Al4Si6", "space_group": "P-3m1", "property": "a calculation that gave no result", "of": {"calculation": "small strains"}, "method": {"name": "small strains, for the crystal as relaxed in r²SCAN", "program": "The DFT code for the ground state"}, "notes": ["The remaining notes are on the crystal's structure and ground state.", "r²SCAN leaves the 4f electron of trivalent Ce at the Fermi level, which can make an insulator a metal. A partly filled 4f shell has several states in r²SCAN, and a calculation can end in one that is up to 0.1 eV per atom above the lowest.", "r²SCAN can give a metal moments that are too large, or that the real one lacks, and can choose the wrong order."], "caution": "The crystal's structure or ground state is in some doubt; see the notes after the results.", "structure": {"cell": {"a": 4.167, "c": 18.148}, "sites": [["Ce", "1a", 0, 0, 0], ["Ce", "2c", 0, 0, 0.3888], ["Al", "2d", "1/3", "2/3", 0.1413], ["Al", "2d", "1/3", "2/3", 0.7557], ["Si", "2d", "1/3", "2/3", 0.2813], ["Si", "2d", "1/3", "2/3", 0.5038], ["Si", "2d", "1/3", "2/3", 0.8964]], "relaxed_in": "r²SCAN", "starting_structure": "a calculated one from the Materials Project"}, "ground_state": {"method": "r²SCAN", "program": "dft", "energy_above_hull_meV_per_atom": 0, "magnetic_order": "ferromagnetic", "kind_of_order_is_decided_in_this_method": false}, "notes_on_the_results": {"notes": ["A strained cell's electrons did not reach self-consistency.", "The remaining notes are on the crystal's structure and ground state.", "The magnetic order is undecided, since the lowest states are too close to rank with confidence.", "A distortion to a lower symmetry shifts atoms by up to 0.01 Å, which is averaged out in the structure that is given."]}, "run_times": {"this_calculation": ["r²SCAN relaxation in a fixed cell for the elastic constants, with its SCF unconverged, 14 runs (26 atoms, 312 k-points, spin-polarised): 8.3 to 35 min each on 16 vCPUs (AMD EPYC), summing to 5.1 h.", "r²SCAN relaxation in a fixed cell for the elastic constants, 6 runs (26 atoms, 312 k-points, spin-polarised): from 16 min (5 steps) to 55 min (4 steps) on 16 vCPUs, summing to 2.9 h.", "Together these used 128 vCPU-hours."]}}